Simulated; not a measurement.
{"series": "The resistance of grain boundaries in MoSi2 (C11b): symmetric tilt about [001]", "what_changes": "the tilt angle, which is 0° on (100). A member keeps its usual name, which may be another description of the same boundary.", "about": "These values are gathered from the members' own records, and the series may have further members that aren't given here. A pair of members is compared in the methods that have both. The methods disagree on it if two put it in opposite orders, each by more than any stated margin, and it's otherwise too close to tell if one is within that margin. Signs are counted likewise. A percentage is null where the mean size is within the margin. Agreement between methods doesn't show that they're right.", "quantities": [{"quantity": "the specific resistance at 300 K, in fΩ m²", "methods_and_checks": ["Landauer transmission from plane-wave DFT, in r²SCAN, PBEsol and LAK (the meta-GGA of Lebeda, Aschebrock and Kümmel), across one flat, ordered boundary that r²SCAN relaxed from potentials' proposals. The resistance leaves out the perfect crystals' ballistic one. We found no usable measurement of the resistance of a boundary or fault in such a compound. On elemental metals' clean boundaries this method missed its lab check, as in earlier studies, since real polycrystals resisted up to several times as much."], "members": [{"member": "Σ13 (510)[001] symmetric tilt boundary, at 22.6°", "note": "In r²SCAN, PBEsol and LAK: a crystal has few channels. In the transmission's longer slab r²SCAN leaves a force of 0.11 eV/Å on a relaxed atom.", "r²SCAN": 9.71, "PBEsol": 8.67, "LAK": 10.9}, {"member": "Σ5 (210)[001] symmetric tilt boundary, at 53.1°", "note": "In r²SCAN, PBEsol and LAK: a crystal has few channels. ", "r²SCAN": 7.11, "PBEsol": 6.61, "LAK": 7.88}, {"member": "Σ17 (530)[001] symmetric tilt boundary, at 61.9°", "note": "In r²SCAN, PBEsol and LAK: a crystal has few channels. ", "r²SCAN": 10.6, "PBEsol": 9.42, "LAK": 12.4}], "agreement": {"margin": 0.02, "all methods": {"on_each_member's_sign": {"agree": 3, "disagree": 0}, "on_each_pair's_order": {"agree": 3, "disagree": 0}}, "PBEsol against r²SCAN": {"on_each_member's_sign": {"agree": 3, "disagree": 0}, "on_each_pair's_order": {"agree": 3, "disagree": 0}, "mean_difference": -0.907, "mean_absolute_difference_as_percent_of_the_mean_size": 9.9, "mean_absolute_difference_in_changes_between_members_as_percent_of_their_mean_size": 19.5}, "LAK against r²SCAN": {"on_each_member's_sign": {"agree": 3, "disagree": 0}, "on_each_pair's_order": {"agree": 3, "disagree": 0}, "mean_difference": 1.25, "mean_absolute_difference_as_percent_of_the_mean_size": 13.7, "mean_absolute_difference_in_changes_between_members_as_percent_of_their_mean_size": 29.5}}}]}